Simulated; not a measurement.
{"series": "Crystals of Mo with 2 ligands bound by 1 H, 1 ligand bound by 10 C", "what_changes": "the ligands, or the crystal's form", "about": "These values are gathered from the members' own records, and the series may have further members that aren't given here. A pair of members is compared in the methods that have both. The methods disagree on it if two put it in opposite orders, each by more than any stated margin, and it's otherwise too close to tell if one is within that margin. Signs are counted likewise. A percentage is null where the mean size is within the margin. Agreement between methods doesn't show that they're right.", "quantities": [{"quantity": "the static energy of sublimation, in kJ/mol", "methods_and_checks": ["Plane-wave PAW DFT in VASP 6.6.1, at 520 eV, without spin–orbit coupling. rev-vdW-DF2 relaxed the crystal, with its cell and in its starting symmetry unless a mode at Γ proved clearly unstable, and the free molecule. r²SCAN-D4, r²SCAN+rVV10 and, in all but the dearest crystals, PBE0-D4 are single points on those structures. The compound is taken to stay this crystal and to evaporate whole: melting, other crystal forms, the loss of a ligand and decomposition weren't calculated, so a value doesn't show that it can be sublimed. In a check against measurements, rev-vdW-DF2 met our marks for enthalpies and temperatures, but missed our mark for changes between like compounds. They're mostly halides, carbonyls, cyclopentadienyls and β-diketonates, with no amide or alkoxide. Some vibrations, single points and gases' shapes were redone after its first scores. On 69 measured crystals the enthalpy's mean error was 13% in rev-vdW-DF2, 13% in r²SCAN-D4, 19% in r²SCAN+rVV10 and 11% in PBE0-D4, with biases of +8%, +3%, +17% and +3%. Part of that is the measurements', as two of one compound differ by 13% on average, in the 39 that have several. In rev-vdW-DF2 the change between 92 like pairs was off by 14 kJ/mol (81% of its mean size), with the right sign in 40 of the 53 changes of 10 kJ/mol or more. On 29, the kelvins at which a measured pressure is reached were off by 8%, 12%, 8% and 12%, in that order of methods, and the pressures by a mean 1.0, 1.6, 1.0 and 1.7 powers of ten. For the 16 metal-organics, hypothetical packings included, log10 of the calculated pressure over the measured one averaged +1.2, +1.9, +0.1 and +2.4, and 9 M(acac)3's entropies of sublimation were 12 to 20% too high, which r²SCAN+rVV10's high enthalpies offset. Hypothetical packings were off by 24% in 25 enthalpies and 15% in 6 temperatures, in rev-vdW-DF2. The worst temperature, ZrBr4's, was off by -44%."], "members": [{"member": "Mo(C16H20)H2 (C16H20 is CC(C)(c1ccc[cH-]1)C(C)(C)c1ccc[cH-]1) in C2/c, COD 4073560", "rev-vdW-DF2": 122.8, "r²SCAN-D4": 110.4, "r²SCAN+rVV10": 128.4, "PBE0-D4": 107.3}, {"member": "Mo(C20H30Si)H2 (C20H30Si is Cc1c(C)c(C)[c-]([Si](C)(C)[c-]2c(C)c(C)c(C)c2C)c1C) in P-1, hypothetical, packed as its analogue in COD 4113428", "rev-vdW-DF2": 134.1, "r²SCAN-D4": 116.8, "r²SCAN+rVV10": 135.4, "PBE0-D4": 115.1}], "agreement": {"margin": 2.0, "all methods": {"on_each_member's_sign": {"agree": 2, "disagree": 0}, "on_each_pair's_order": {"agree": 1, "disagree": 0}}, "r²SCAN-D4 against rev-vdW-DF2": {"on_each_member's_sign": {"agree": 2, "disagree": 0}, "on_each_pair's_order": {"agree": 1, "disagree": 0}, "mean_difference": -14.8, "mean_absolute_difference_as_percent_of_the_mean_size": 11.6, "mean_absolute_difference_in_changes_between_members_as_percent_of_their_mean_size": 43.4}, "r²SCAN+rVV10 against rev-vdW-DF2": {"on_each_member's_sign": {"agree": 2, "disagree": 0}, "on_each_pair's_order": {"agree": 1, "disagree": 0}, "mean_difference": 3.45, "mean_absolute_difference_as_percent_of_the_mean_size": 2.7, "mean_absolute_difference_in_changes_between_members_as_percent_of_their_mean_size": 38.1}, "PBE0-D4 against rev-vdW-DF2": {"on_each_member's_sign": {"agree": 2, "disagree": 0}, "on_each_pair's_order": {"agree": 1, "disagree": 0}, "mean_difference": -17.2, "mean_absolute_difference_as_percent_of_the_mean_size": 13.4, "mean_absolute_difference_in_changes_between_members_as_percent_of_their_mean_size": 31.0}}}]}